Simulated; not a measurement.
{"formula": "Ba3W2O9", "space_group": "R-3c", "property": "elastic stiffness", "method": {"name": "r²SCAN, from the stresses under strains of about 1% with the atoms relaxed, at 0 K", "program": "dft", "known_error": "In our tests of r²SCAN on semiconductors and insulators without moments, the bulk modulus was typically 6% from the measured one (167 crystals), and the shear modulus 4%, mostly too high (57)."}, "notes": ["The constants are the independent ones, in Voigt's notation, with x along a and y in the plane of a and b.", "The first three moduli are a polycrystal's, as Hill's means of Reuss's and Voigt's bounds, and they give the sound speeds and the Debye temperature. The hydrostatic bulk modulus is a single crystal's, in the limit of zero pressure. The minimum conductivity is Cahill's estimate of what vibrations alone would carry in the same solid fully disordered, at high temperature, and isn't the crystal's.", "An elastically stable crystal can still have unstable vibrations.", "The values leave out spin–orbit coupling.", "The remaining notes are on the crystal's structure and ground state.", "In a wide-gap oxide of Ti, V, Nb, Ta, Mo or W, the gap in r²SCAN is typically 0 to 15% below the measured edge of absorption, by our tests."], "caution": "Some of these results are doubtful; see the notes after them.", "structure": {"cell": {"a": 10.159, "c": 13.996}, "sites": [["Ba", "18e", 0.3291, 0, 0.25], ["W", "12c", 0, 0, 0.145], ["O", "18e", 0.8549, 0, 0.25], ["O", "36f", -0.0014, 0.1604, 0.0896]], "relaxed_in": "r²SCAN", "starting_structure": "a measured one from the Crystallography Open Database"}, "values": {"bulk_modulus_GPa": 77.0, "shear_modulus_GPa": 25.6, "young_modulus_GPa": 69.2, "poisson_ratio": 0.35, "elastically_stable": true, "elastic_constants_GPa": {"C11": 158, "C12": 64.6, "C13": 33.1, "C33": 127, "C44": 9.1, "C14": -2.9}, "density_g_per_cm3": 7.36, "hydrostatic_bulk_modulus_GPa": 75.7, "bulk_modulus_bounds_GPa": [75.7, 78.2], "shear_modulus_bounds_GPa": [17.5, 33.7], "universal_anisotropy_index": 4.7, "bulk_over_shear_modulus": 3.0, "young_moduli_along_x_y_z_GPa": [126, 126, 117], "linear_compressibilities_along_x_y_z_per_TPa": [3.6, 3.6, 6.0], "longitudinal_sound_speed_km_per_s": 3.89, "transverse_sound_speed_km_per_s": 1.87, "mean_sound_speed_km_per_s": 2.1, "debye_temperature_K": 254, "minimum_lattice_thermal_conductivity_W_per_m_K": 0.7}, "ground_state": {"method": "r²SCAN", "program": "dft", "energy_above_hull_meV_per_atom": 0, "magnetic_order": "none"}, "notes_on_the_results": {"notes": ["The crystal is so anisotropic that its polycrystal's shear modulus, and what follows from that, is only a rough guide."]}, "run_times": {"this_property": ["r²SCAN relaxation in a fixed cell for the elastic constants, 5 runs (28 atoms, 54 k-points): from 29 s (3 steps) to 2.7 min (10 steps) on 16 vCPUs, summing to 7.7 min."]}}